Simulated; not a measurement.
{"formula": "ZrPdCu2", "space_group": "Cmcm", "property": "orbital make-up of the electronic states", "method": {"name": "r²SCAN, with Löwdin's projections of the states", "program": "our DFT code", "known_error": "In our tests on 61 crystals, our DFT code and VASP agreed within 0.05 eV on a centre and 1 point on a share nine times in ten, but another choice of orbitals often changes a share by 10 to 60% of itself, and typically moves a centre by 0.1 eV, or by 0.3 for an early metal's d and 0.7 for a metal's p."}, "notes": ["Our DFT code projects the states on free atoms' orbitals, made orthogonal by Löwdin's method, and our own script averages over energy, so counts and shares are approximate.", "A shell's centre is the mean energy of the middle 80% of its filled states, over all its element's atoms, and its marks are the means around their 10% and 90% points. Its count includes its share of the bonds, so a formally empty shell has one too.", "Energies are from the Fermi level, and states are counted down to −12 eV, or −17 for Zr 4d. A shell may have gaps between its marks, so its centre is a mean and needn't be a level. Weight in a distant band can pull a mark far out, and the centre too.", "Densities of states are of both spins, and are converged to about 5%, except beside narrow peaks and in dips. Those at the Fermi level are averaged over about 0.1 eV, so beside a steep edge they take in its tail.", "The rest of the states lies in shells that aren't named, such as most elements' outer s, or in no orbital, as between the atoms. Most metals' empty p shells aren't projected on, so their neighbours' counts and shares take in part of that weight."], "values": {"filled_shells": {"Zr 4d": {"electrons_per_atom": 3.2, "centre_eV": -2.93, "lower_mark_eV": -5.5, "upper_mark_eV": -0.5}, "Pd 4d": {"electrons_per_atom": 9.3, "centre_eV": -3.81, "lower_mark_eV": -5.3, "upper_mark_eV": -2.1}, "Cu 3d": {"electrons_per_atom": 9.7, "centre_eV": -3.45, "lower_mark_eV": -4.7, "upper_mark_eV": -2.4}}, "states_at_the_fermi_level_per_eV_per_atom": 0.44, "mean_states_per_eV_per_atom_in_ranges_from_the_fermi_level": {"−1.5 to 0 eV": 0.44, "−0.3 to 0 eV": 0.33, "0 to 0.3 eV": 0.61, "0 to 1.5 eV": 0.54}, "shares_at_the_fermi_level_percent": {"Zr 4d": 46, "Cu 3d": 11, "Pd 4d": 8, "the rest": 35}, "states_at_the_fermi_level_per_eV_per_atom_of_its_element": {"Zr 4d": 0.81, "Pd 4d": 0.14, "Cu 3d": 0.094}}, "structure": {"cell": {"a": 6.124, "b": 7.242, "c": 5.326}, "sites": [["Zr", "4c", 0, 0.2064, 0.25], ["Pd", "4c", 0, 0.7883, 0.25], ["Cu", "8e", 0.3006, 0, 0]], "relaxed_in": "r²SCAN", "starting_structure": "a calculated one from the Alexandria database"}, "ground_state": {"method": "r²SCAN", "program": "our DFT code", "energy_above_hull_meV_per_atom": 55, "magnetic_order": "none"}, "notes_on_the_results": {"notes": ["Within 1.5 eV of the Fermi level the density of states, per eV and atom and averaged over about 0.1 eV, is highest (1.26) at the upper end of that range. Within 1.5 eV of the Fermi level it is lowest (0.28) at +0.85 eV."]}, "run_times": {"this_property": ["Our DFT code, r²SCAN single point with density of states (8 atoms, 448 k-points, 2,548-point k-mesh for the density of states): 34 s on 16 vCPUs (Intel Xeon)."]}}